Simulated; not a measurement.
{"formula": "LiAlTe2", "space_group": "I-42d", "property": "spin–orbit splittings at the band edges", "method": {"name": "r²SCAN with spin–orbit coupling", "program": "dft", "known_error": "In our tests on 11 semiconductors with no atom heavier than tellurium, r²SCAN's split-off energies were typically 5% under the measured ones (in Carrier and Wei, arXiv:cond-mat/0403409), while its gaps are usually too narrow, and its spin splittings have had only one test against measurement (Sakano et al., arXiv:1205.3005)."}, "notes": ["The bands, and so the gap, were made self-consistent with spin–orbit coupling, with no atom moved.", "Coordinates of k are in the reciprocal axes of the conventional cell.", "The remaining notes are on the crystal's structure and ground state.", "The gap in r²SCAN+rVV10 is typically 20 to 30% too narrow, by our tests.", "With spin–orbit coupling a gap in r²SCAN+rVV10 is usually too narrow, so it needn't be nearer the real one than the gap without."], "structure": {"cell": {"a": 6.35, "c": 11.766}, "sites": [["Li", "4a", 0, 0, 0], ["Al", "4b", 0, 0, 0.5], ["Te", "8d", 0.2669, 0.25, 0.125]], "relaxed_in": "r²SCAN+rVV10", "starting_structure": "a measured one from the Crystallography Open Database"}, "values": {"r²SCAN_gap_without_the_coupling_eV": 2.73, "r²SCAN_gap_with_the_coupling_eV": 2.52, "valence_top_at": "near k = (0.01, 0, 0)", "conduction_bottom_at": "Γ", "valence_split_off_energy_eV": 0.83, "valence_spin_splitting_meV": 6, "valence_spin_splitting_coefficient_α_eV_Å": 0.21, "conduction_spin_splitting_meV": 0, "conduction_spin_splitting_coefficient_α_eV_Å": "under 0.05"}, "ground_state": {"method": "r²SCAN+rVV10", "program": "dft", "energy_above_hull_meV_per_atom": 0, "magnetic_order": "none"}, "notes_on_the_results": {"notes": ["Without the coupling, the valence edge at Γ has three levels within 185 meV. With it, the second pair of levels there lies 135 meV lower than the first, and the third 912 meV lower. That fits one threefold level which the crystal field has split, with a split-off energy of 832 meV, though the levels' orbitals weren't examined.", "Without the coupling, the conduction edge isn't a threefold level that lies clear of the other bands, so it gets no split-off energy.", "Spins at the valence edge: the band's two branches lie 5.7 meV apart. The edge lies 0.014 Å⁻¹ from Γ, where time reversal makes them meet, and 1.4 meV higher than the band there. Near Γ they part by 2αk, with a linear coefficient α of 0.21 eV Å across [0 0 1] and next to nothing along it. The spins turn the opposite way to k as k goes round the point, in Dresselhaus's pattern. Their component along any one axis makes up at most 50% of their squared length, with each direction of k weighted by its splitting squared. By the same measure, Rashba's pattern makes up 0%.", "Spins at the conduction edge: the band's two branches lie within 1 meV of each other. Near Γ they have no splitting that is linear in k, or one with a coefficient under 0.05 eV Å."]}, "run_times": {"this_property": ["r²SCAN single point, 2 runs (8 atoms): 8 s (36 k-points) and 10 s (200 k-points) on 4 vCPUs (AMD EPYC).", "r²SCAN single point with band energies, 2 runs (8 atoms, 36 k-points): 7 s (bands at 10 k-points) and 14 s (bands at 49 k-points) on 4 vCPUs (AMD EPYC).", "r²SCAN+SOC single point with band energies (8 atoms, 36 k-points, with a search for the band edges over many further k-points): 17 s on 16 vCPUs (AMD EPYC).", "Together these used 7.1 vCPU-minutes."]}}